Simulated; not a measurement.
{"formula": "La2MoN3", "space_group": "Immm", "property": "plasma frequency and Fermi velocity", "method": {"name": "r²SCAN", "program": "The DFT code and BoltzTraP2 26.3.1", "known_error": "In our tests on 28 metals, its plasma frequencies missed the measured ones by 13% in the median and were mostly too high, most of all in the magnets Fe and FeSn, at 1.7 and 2.6 times the measured."}, "notes": ["BoltzTraP2 interpolated the bands from 941 irreducible k-points. The sums over the Fermi surface are at 300 K, without spin–orbit coupling. The plasma frequency is Drude's, unscreened. All electrons are taken to have one mean free path λ, which isn't calculated. Correlations that make electrons heavier are left out."], "values": {"plasma_frequency_eV": 3.44, "rms_fermi_velocity_1e5_m_per_s": 4.08, "resistivity_times_mean_free_path_1e-16_ohm_m2": 19.4, "lowest_plasma_frequency_eV": 2.22, "highest_plasma_frequency_eV": 4.28, "resistivity_times_mean_free_path_along_best_axis_1e-16_ohm_m2": 14.2, "resistivity_times_mean_free_path_along_worst_axis_1e-16_ohm_m2": 33.7}, "structure": {"cell": {"a": 3.629, "b": 4.018, "c": 13.043}, "sites": [["La", "4i", 0, 0, 0.3538], ["Mo", "2a", 0, 0, 0], ["N", "2d", 0.5, 0, 0.5], ["N", "4i", 0, 0, 0.1552]], "relaxed_in": "r²SCAN", "starting_structure": "a calculated one from the Alexandria database"}, "ground_state": {"method": "r²SCAN", "program": "dft", "energy_above_hull_meV_per_atom": 39, "magnetic_order": "none"}, "notes_on_the_results": {"notes": ["The plasma frequency is 4.28 eV along b, 3.51 along a and 2.22 along c, with a root mean square of 3.44. On their own k-mesh, these sums have 0.43 states per eV and atom at the Fermi level.", "The resistivity times λ is 14.2 × 10⁻¹⁶ Ω m² along b, 18.4 along a and 33.7 along c, with a harmonic mean of 19.4."]}, "run_times": {"this_property": ["r²SCAN single point with band energies, 3 runs (6 atoms, 480 k-points): from 14 s (bands at 145 k-points) to 21 s (bands at 320 k-points) on 4 vCPUs (AMD EPYC), summing to 51 s.", "r²SCAN single point with band energies, 2 runs (6 atoms, 480 k-points): 7 s (bands at 363 k-points) and 8 s (bands at 941 k-points) on 16 vCPUs (AMD EPYC).", "BoltzTraP2, band interpolation and Boltzmann transport, 3 runs (6 atoms, 4 bands): from 4 s (145 irreducible k-points) to 11 s (941 irreducible k-points) on 4 vCPUs (AMD EPYC), summing to 21 s.", "Together these used 8.8 vCPU-minutes."]}}